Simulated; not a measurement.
{"series": "A molecule breaks one of a surface atom's bonds (the proton's relay: none; the surface: Si(111), with one F on each top Si atom; the site: 1; the bond: to *Si (a back bond); the atom's end groups: F₃; the atom's bonds to the solid: 1; the earlier steps: 2 × F₂)", "what_changes": "the etchant", "about": "These values are gathered from the members' own records, and the series may have further members that aren't given here. A pair of members is compared in the methods that have both. The methods disagree on it if two put it in opposite orders, each by more than any stated margin, and it's otherwise too close to tell if one is within that margin. Signs are counted likewise. A percentage is null where the mean size is within the margin. Agreement between methods doesn't show that they're right.", "quantities": [{"quantity": "the adsorption energy, in eV", "methods_and_checks": [{"for": ["F₂"], "about": "Plane-wave PAW DFT on slabs in the DFT code, with no zero-point terms. A learned potential proposed the structures, r²SCAN+rVV10 converged them, and any other method is a single point on those. Where 17 saddles from the same search were set against experiments, mostly for small molecules on silicon and metals, r²SCAN+rVV10's energy from the gas was off by 0.38 eV on average (70% of their mean size), and too low in 16. Against seven measured activation energies of eliminations from silanes, halodisilanes and germanes in the gas, r²SCAN+rVV10 with zero-point terms was off by 0.18 eV on average (8%), and missed our mark on the changes between like reactions (0.28 eV off, or about 100% of their mean size). On those molecules ωB97M-V (7%) and CCSD(T) (5%) met our marks. The highest step of one atom's removal didn't predict the measured activation energies of eight whole etches of Si and SiO₂, and missed our mark. Three of those, all by halogens or their atoms, had a stage for which no path to a stable product was found, and the other five were off by 0.8 eV on average (about 80%). RPBE has no dispersion term, so can put a state that dispersion binds, as it does a large adsorbed molecule, far too high. The methods' agreement is therefore also counted without it."}, {"for": ["HF"], "about": "Plane-wave PAW DFT on slabs in the DFT code, with no zero-point terms. A learned potential proposed the structures, r²SCAN+rVV10 converged them, and any other method is a single point on those. Where 17 saddles from the same search were set against experiments, mostly for small molecules on silicon and metals, r²SCAN+rVV10's energy from the gas was off by 0.38 eV on average (70% of their mean size), and too low in 16. Against seven measured activation energies of eliminations from silanes, halodisilanes and germanes in the gas, r²SCAN+rVV10 with zero-point terms was off by 0.18 eV on average (8%), and missed our mark on the changes between like reactions (0.28 eV off, or about 100% of their mean size). On those molecules ωB97M-V (7%) and CCSD(T) (5%) met our marks. The highest step of one atom's removal didn't predict the measured activation energies of eight whole etches of Si and SiO₂, and missed our mark. Three of those, all by halogens or their atoms, had a stage for which no path to a stable product was found, and the other five were off by 0.8 eV on average (about 80%). RPBE has no dispersion term, so can put a state that dispersion binds, as it does a large adsorbed molecule, far too high. The methods' agreement is therefore also counted without it. A value “on a cluster” is a hybrid's on the slab, corrected to the named method on a cluster that is cut from it, and so isn't independent of that hybrid's."}], "members": [{"member": "F₂", "note": "Its own record lists a doubt. In the surface before the step F74 lies 2.4 Å under Si46, where it may not get directly from the gas. Earlier steps left its group in a pit, and the value includes the relief of any strain there. The surface after the step has F78 on the far side of Si45 from the bond that parted.", "r²SCAN+rVV10": -0.1, "HSE06-D3(BJ)": -0.03, "rev-vdW-DF2": -0.06, "RPBE": 0.1}, {"member": "HF", "note": "Its own record lists a doubt. In the surface before the step F74 lies 2.4 Å under Si46, where it may not get directly from the gas. Earlier steps left its group in a pit, and the value includes the relief of any strain there.", "r²SCAN+rVV10": -0.3, "CCSD(T) on a cluster": -0.23, "HSE06-D3(BJ)": -0.15, "rev-vdW-DF2": -0.17, "RPBE": 0.26, "ωB97M-V": -0.27}], "agreement": {"margin": 0.03, "all methods but RPBE and CCSD(T) on a cluster": {"on_each_member's_sign": {"agree": 1, "disagree": 0, "too_close_to_tell": 1}, "on_each_pair's_order": {"agree": 1, "disagree": 0}}, "all methods": {"on_each_member's_sign": {"agree": 0, "disagree": 2}, "on_each_pair's_order": {"agree": 0, "disagree": 1}}, "HSE06-D3(BJ) against r²SCAN+rVV10": {"on_each_member's_sign": {"agree": 1, "disagree": 0, "too_close_to_tell": 1}, "on_each_pair's_order": {"agree": 1, "disagree": 0}, "mean_difference": 0.11, "mean_absolute_difference_as_percent_of_the_mean_size": 55.0, "mean_absolute_difference_in_changes_between_members_as_percent_of_their_mean_size": 40.0}, "rev-vdW-DF2 against r²SCAN+rVV10": {"on_each_member's_sign": {"agree": 2, "disagree": 0}, "on_each_pair's_order": {"agree": 1, "disagree": 0}, "mean_difference": 0.085, "mean_absolute_difference_as_percent_of_the_mean_size": 42.5, "mean_absolute_difference_in_changes_between_members_as_percent_of_their_mean_size": 45.0}, "RPBE against r²SCAN+rVV10": {"on_each_member's_sign": {"agree": 0, "disagree": 2}, "on_each_pair's_order": {"agree": 0, "disagree": 1}, "mean_difference": 0.38, "mean_absolute_difference_as_percent_of_the_mean_size": 190.0, "mean_absolute_difference_in_changes_between_members_as_percent_of_their_mean_size": 180.0}}}, {"quantity": "the reaction energy, in eV", "methods_and_checks": [{"for": ["F₂"], "about": "Plane-wave PAW DFT on slabs in the DFT code, with no zero-point terms. A learned potential proposed the structures, r²SCAN+rVV10 converged them, and any other method is a single point on those. Where 17 saddles from the same search were set against experiments, mostly for small molecules on silicon and metals, r²SCAN+rVV10's energy from the gas was off by 0.38 eV on average (70% of their mean size), and too low in 16. Against seven measured activation energies of eliminations from silanes, halodisilanes and germanes in the gas, r²SCAN+rVV10 with zero-point terms was off by 0.18 eV on average (8%), and missed our mark on the changes between like reactions (0.28 eV off, or about 100% of their mean size). On those molecules ωB97M-V (7%) and CCSD(T) (5%) met our marks. The highest step of one atom's removal didn't predict the measured activation energies of eight whole etches of Si and SiO₂, and missed our mark. Three of those, all by halogens or their atoms, had a stage for which no path to a stable product was found, and the other five were off by 0.8 eV on average (about 80%). RPBE has no dispersion term, so can put a state that dispersion binds, as it does a large adsorbed molecule, far too high. The methods' agreement is therefore also counted without it."}, {"for": ["HF"], "about": "Plane-wave PAW DFT on slabs in the DFT code, with no zero-point terms. A learned potential proposed the structures, r²SCAN+rVV10 converged them, and any other method is a single point on those. Where 17 saddles from the same search were set against experiments, mostly for small molecules on silicon and metals, r²SCAN+rVV10's energy from the gas was off by 0.38 eV on average (70% of their mean size), and too low in 16. Against seven measured activation energies of eliminations from silanes, halodisilanes and germanes in the gas, r²SCAN+rVV10 with zero-point terms was off by 0.18 eV on average (8%), and missed our mark on the changes between like reactions (0.28 eV off, or about 100% of their mean size). On those molecules ωB97M-V (7%) and CCSD(T) (5%) met our marks. The highest step of one atom's removal didn't predict the measured activation energies of eight whole etches of Si and SiO₂, and missed our mark. Three of those, all by halogens or their atoms, had a stage for which no path to a stable product was found, and the other five were off by 0.8 eV on average (about 80%). RPBE has no dispersion term, so can put a state that dispersion binds, as it does a large adsorbed molecule, far too high. The methods' agreement is therefore also counted without it. A value “on a cluster” is a hybrid's on the slab, corrected to the named method on a cluster that is cut from it, and so isn't independent of that hybrid's."}], "members": [{"member": "F₂", "note": "Its own record lists a doubt. In the surface before the step F74 lies 2.4 Å under Si46, where it may not get directly from the gas. Earlier steps left its group in a pit, and the value includes the relief of any strain there. It's to the lowest product found. The path's own is -6.89 eV in r²SCAN+rVV10.", "r²SCAN+rVV10": -8.26, "HSE06-D3(BJ)": -8.13, "rev-vdW-DF2": -7.93, "RPBE": -8.19}, {"member": "HF", "note": "Its own record lists a doubt. In the surface before the step F74 lies 2.4 Å under Si46, where it may not get directly from the gas. Earlier steps left its group in a pit, and the value includes the relief of any strain there.", "r²SCAN+rVV10": -1.91, "CCSD(T) on a cluster": -2.0, "HSE06-D3(BJ)": -1.85, "rev-vdW-DF2": -1.86, "RPBE": -2.41, "ωB97M-V": -1.94}], "agreement": {"margin": 0.03, "all methods but RPBE and CCSD(T) on a cluster": {"on_each_member's_sign": {"agree": 2, "disagree": 0}, "on_each_pair's_order": {"agree": 1, "disagree": 0}}, "all methods": {"on_each_member's_sign": {"agree": 2, "disagree": 0}, "on_each_pair's_order": {"agree": 1, "disagree": 0}}, "HSE06-D3(BJ) against r²SCAN+rVV10": {"on_each_member's_sign": {"agree": 2, "disagree": 0}, "on_each_pair's_order": {"agree": 1, "disagree": 0}, "mean_difference": 0.095, "mean_absolute_difference_as_percent_of_the_mean_size": 1.9, "mean_absolute_difference_in_changes_between_members_as_percent_of_their_mean_size": 1.1}, "rev-vdW-DF2 against r²SCAN+rVV10": {"on_each_member's_sign": {"agree": 2, "disagree": 0}, "on_each_pair's_order": {"agree": 1, "disagree": 0}, "mean_difference": 0.19, "mean_absolute_difference_as_percent_of_the_mean_size": 3.7, "mean_absolute_difference_in_changes_between_members_as_percent_of_their_mean_size": 4.4}, "RPBE against r²SCAN+rVV10": {"on_each_member's_sign": {"agree": 2, "disagree": 0}, "on_each_pair's_order": {"agree": 1, "disagree": 0}, "mean_difference": -0.215, "mean_absolute_difference_as_percent_of_the_mean_size": 5.6, "mean_absolute_difference_in_changes_between_members_as_percent_of_their_mean_size": 9.0}}}]}